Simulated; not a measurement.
{"formula": "Mg(OH)2", "space_group": "P-3m1", "property": "the elastic constants, and the bulk, shear and Young's moduli", "method": {"name": "small strains, starting from the crystal as relaxed in optB86b-vdW", "program": "VASP 6.6.1", "run_in": "optB86b-vdW", "as_run": ["VASP strained the relaxed crystal, in optB86b-vdW."], "by_quantity": ["bulk modulus: optB86b-vdW, Hill's mean"], "in_general": "The cell is strained slightly along each independent direction, its atoms are relaxed, and the elastic constants are read from the stresses, in the ground state's own method and magnetic order. The moduli are Hill's means for a dense polycrystal at 0 K. They say how a perfect crystal gives at first, and nothing of when it yields or breaks. Our DFT code, VASP or ABINIT gives the forces and stresses, and our own scripts fit the constants to them. Outside our DFT code they also relax the atoms, and they correct VASP's stress for its cutoff."}, "notes": ["VASP strained the relaxed crystal, in optB86b-vdW."], "structure": {"cell": {"a": 3.163, "c": 4.667}, "sites": [["Mg", "1a", 0, 0, 0], ["O", "2d", "1/3", "2/3", 0.2232], ["H", "2d", "1/3", "2/3", 0.4314]], "relaxed_in": "optB86b-vdW", "starting_structure": "a measured one from the Crystallography Open Database"}, "values": {"bulk_modulus_in_GPa": 52, "shear_modulus_in_GPa": 40, "Young's_modulus_in_GPa": 96}, "notes_on_the_results": {"notes": ["Elastic constants in GPa (atoms relaxed under strains of about 1%, x along a and y in the plane of a and b): C₁₁ = 161, C₁₂ = 45.3, C₁₃ = 12.6, C₃₃ = 65.3, C₄₄ = 27.3, C₁₄ = −1.7.", "A polycrystal, by Hill's mean: bulk modulus 52.3 GPa, shear modulus 40.3 GPa, Young's modulus 96.2 GPa, Poisson's ratio 0.19."]}, "run_times": {"this_calculation": ["The learned potential PET-OMat, finite-difference Hessian to precondition DFT's relaxation, 5 runs (5 atoms): 9 to 10 s each on 4 vCPUs (AMD EPYC), summing to 47 s.", "VASP, optB86b-vdW relaxation in a fixed cell for the elastic constants, 5 runs (5 atoms, 450 k-points): from 18 s (1 step) to 75 s (3 steps) on 16 vCPUs (AMD EPYC), summing to 4.0 min.", "Together these used 67 vCPU-minutes."]}}